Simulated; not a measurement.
{"formula": "Pd8Bi2Sb", "space_group": "Immm", "property": "Mössbauer parameters", "of": {"nucleus": "121Sb"}, "method": {"name": "r²SCAN", "program": "dft", "known_error": "In our tests its isomer shifts missed 16 measured ones by 0.5 mm/s on average, and its quadrupole couplings missed 83 measured ones of various elements, three of them Sb's, by 10% in the median."}, "notes": ["The parameters are for atoms at rest. Velocities are for the γ ray of 37.13 keV. The coupling is eQVzz, for the ground level's tabulated quadrupole moment Q of −543 mb (Stone, IAEA, INDC(NDS)-0833, 2021).", "The isomer shift is against InSb, from the density at the nucleus by a straight line that is fitted to the measured shifts of 16 sites. In our tests that line put InSb itself at +0.47 mm/s, and not at zero. How well it ranks similar crystals hasn't been tested.", "Spin–orbit coupling is left out, which can move the gradients at and beside Bi and Sb. In our tests it moved some heavy elements' by next to nothing, and Bi's in Bi₂Se₃ by over half."], "values": {"sites": {"Sb": {"isomer_shift_mm_per_s": 1.43, "quadrupole_coupling_mm_per_s": 2.34, "Vzz_1e21_V_per_m2": -5.34, "asymmetry": 0.48, "Vzz_axis": "along b"}}}, "structure": {"cell": {"a": 4.031, "b": 8.109, "c": 12.008}, "sites": [["Pd", "4g", 0, 0.2388, 0], ["Pd", "4i", 0, 0, 0.1723], ["Pd", "8l", 0, 0.2527, 0.3368], ["Bi", "4j", 0.5, 0, 0.3454], ["Sb", "2b", 0, 0.5, 0.5]], "relaxed_in": "r²SCAN", "starting_structure": "a calculated one from the Alexandria database"}, "ground_state": {"method": "r²SCAN", "program": "dft", "energy_above_hull_meV_per_atom": 37, "magnetic_order": "none"}, "notes_on_the_results": {"notes": ["By Löwdin's projections, Sb's valence shell holds 1.57 s and 3.26 p electrons, of which the p orbital along the axis of Vzz holds 1.14 electrons, and the two across it 1.06 each on average. These counts move charge from anions to cations, so they compare only between sites with like neighbours, and to about 0.03 electron. In our tests an imbalance of under 0.2 electron followed the gradient poorly. In a few test crystals an s electron was worth about −19 mm/s of shift, and a p electron +1.", "The remaining notes are on the crystal's structure and ground state.", "Another structure of this formula, one from Alexandria in space group C2/m, lies 9 meV per atom below the crystal."]}, "run_times": {"this_property": ["r²SCAN single point with electric field gradients (11 atoms, 1,080 k-points): 33 s on 16 vCPUs (Intel Xeon).", "r²SCAN single point with electric field gradients (11 atoms, 432 k-points): 42 s on 4 vCPUs (Intel Xeon).", "r²SCAN single point (11 atoms, 432 k-points): 61 s on 4 vCPUs (Intel Xeon).", "Together these used 16 vCPU-minutes."]}}